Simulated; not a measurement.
{"formula": "Ba2GaSiP", "space_group": "P2_1/m", "property": "spin–orbit splittings at the band edges", "method": {"name": "r²SCAN with spin–orbit coupling", "program": "dft", "known_error": "In our tests on 11 semiconductors with no atom heavier than tellurium, r²SCAN's split-off energies were typically 5% under the measured ones (in Carrier and Wei, arXiv:cond-mat/0403409), while its gaps are usually too narrow, and its spin splittings have had only one test against measurement (Sakano et al., arXiv:1205.3005)."}, "notes": ["The bands, and so the gap, were made self-consistent with spin–orbit coupling, with no atom moved.", "The crystal has an inversion, which with time reversal keeps every level twofold, so no band's spins are split.", "Coordinates of k are in the reciprocal axes of the conventional cell."], "caution": "The crystal's structure or ground state is in some doubt; see the notes after the results.", "structure": {"cell": {"a": 7.799, "b": 4.313, "c": 9.863, "beta": 107.32}, "sites": [["Ba", "2e", 0.1968, 0.25, 0.4087], ["Ba", "2e", 0.2316, 0.25, 0.9568], ["Ga", "2e", 0.5155, 0.25, 0.7391], ["Si", "2e", 0.6541, 0.25, 0.2982], ["P", "2e", 0.8226, 0.25, 0.8246]], "relaxed_in": "r²SCAN+rVV10", "starting_structure": "a calculated one from the Alexandria database"}, "values": {"r²SCAN_gap_without_the_coupling_eV": 0.14, "r²SCAN_gap_with_the_coupling_eV": 0.14, "valence_top_at": "Γ", "conduction_bottom_at": "near k = (0.39, 0.43, −0.31)", "valence_spin_splitting_meV": 0, "valence_spin_splitting_coefficient_α_eV_Å": 0, "conduction_spin_splitting_meV": 0, "conduction_spin_splitting_coefficient_α_eV_Å": 0}, "ground_state": {"method": "r²SCAN+rVV10", "program": "dft", "energy_above_hull_meV_per_atom": 96, "magnetic_order": "none"}, "notes_on_the_results": {"notes": ["Without the coupling, neither edge is a threefold level that lies clear of the other bands, so no split-off energy is given.", "The remaining notes are on the crystal's structure and ground state.", "In r²SCAN+rVV10, a gap as narrow as this crystal's is often half the real one, or less."]}, "run_times": {"this_property": ["r²SCAN single point, 2 runs (10 atoms): 10 s (32 k-points) and 16 s (120 k-points) on 4 vCPUs (AMD EPYC).", "r²SCAN single point with band energies (10 atoms, 72 k-points, bands at 137 k-points): 13 s on 16 vCPUs (AMD EPYC).", "r²SCAN single point with band energies, 2 runs (10 atoms, 72 k-points): 17 s (bands at 28 k-points) and 21 s (bands at 37 k-points) on 4 vCPUs (AMD EPYC).", "r²SCAN+SOC single point with band energies (10 atoms, 48 k-points, with a search for the band edges over many further k-points): 33 s on 16 vCPUs (AMD EPYC).", "Together these used 17 vCPU-minutes."]}}